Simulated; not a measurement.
{"formula": "MoCo10B3", "space_group": "Fm-3m", "property": "electric field gradients and quadrupole couplings", "method": {"name": "r²SCAN", "program": "dft", "known_error": "In our tests on 74 crystals, none a known magnet or with a U, 83 quadrupole couplings lay typically 10% from the measured ones, but small ones can be far off, and in four salts with nearly degenerate d orbitals Fe's Mössbauer splittings were mostly 1.6 to 3 times too large."}, "notes": ["The gradients are for atoms at rest. Vzz is the tensor's principal value of largest size. A coupling is the size of eQVzz/h, for the isotope's tabulated quadrupole moment Q (Stone, IAEA, INDC(NDS)-0833, 2021). A site's number counts its element's sites in the structure's order.", "The gradients are those of the magnetic state, whose order, uneven filling of the orbitals or slight distortion can give a site a gradient or an asymmetry that the structure's symmetry forbids. Where it makes a site's atoms differ, the largest is given. An NQR line leaves out the hyperfine field of that order, which would split it.", "The remaining notes are on the crystal's structure and ground state.", "r²SCAN puts the magnetic metals Cr, Fe and Co too low in energy beside many of their compounds, so one that has been made can seem unstable, most of all where that element is among its competing phases.", "r²SCAN can give a metal moments that are too large, or that the real one lacks, and can choose the wrong order."], "caution": "Some of these results are doubtful; see the notes after them.", "values": {"sites": {"Mo": {"Vzz_1e21_V_per_m2": 0.0}, "Co1": {"Vzz_1e21_V_per_m2": 4.61, "asymmetry": 0.0, "isotope": "59Co", "quadrupole_coupling_size_MHz": 46.8, "highest_NQR_line_MHz": 10.0}, "Co2": {"Vzz_1e21_V_per_m2": 6.37, "asymmetry": 0.31, "isotope": "59Co", "quadrupole_coupling_size_MHz": 64.7, "highest_NQR_line_MHz": 13.7}, "B": {"Vzz_1e21_V_per_m2": 0.19, "asymmetry": 0.0, "Vzz_axis": "along ⟨100⟩", "isotope": "11B", "quadrupole_coupling_size_MHz": 0.189, "highest_NQR_line_MHz": 0.094}}}, "structure": {"cell": {"a": 10.36}, "sites": [["Mo", "8c", 0.25, 0.25, 0.25], ["Co", "32f", 0.3821, 0.3821, 0.3821], ["Co", "48h", 0, 0.1706, 0.1706], ["B", "24e", 0.2741, 0, 0]], "relaxed_in": "r²SCAN", "starting_structure": "a calculated one from the Alexandria database"}, "ground_state": {"method": "r²SCAN", "program": "dft", "energy_above_hull_meV_per_atom": 65, "magnetic_order": "ferromagnetic"}, "notes_on_the_results": {"notes": ["Among the atoms of B, Vzz lies along 3 different directions.", "By Löwdin's projections, B's p orbital along the axis of Vzz holds 0.99 electrons, and the two across it 1.00 each on average. These counts move charge from anions to cations, so they compare only between sites with like neighbours, and to about 0.03 electron. In our tests an imbalance of under 0.2 electron followed the gradient poorly.", "At Co1 and Co2, a coarser mesh of k-points may change the gradient by up to a quarter, or by 0.04 × 10²¹ V/m² where it is small."]}, "run_times": {"this_property": ["r²SCAN single point with electric field gradients, 2 runs (28 atoms, spin-polarised): 50 s (7×7×7 k-mesh) and 58 s (6×6×6 k-mesh) on 16 vCPUs (Intel Xeon).", "r²SCAN single point (28 atoms, 7×7×7 k-mesh, spin-polarised): 29 s on 16 vCPUs (AMD EPYC).", "Together these used 37 vCPU-minutes."]}}